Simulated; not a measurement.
{"formula": "Re2Te3S", "space_group": "P-1", "property": "Bader charges", "method": {"name": "r²SCAN+rVV10, with Bader's analysis of the density", "program": "our DFT code", "known_error": "In our tests on over 100 crystals, our DFT code's and VASP's mean charges of an element differed by 0.01 e in the median, and by about 0.3 e at most, in perchlorates, where our DFT code's match a calculation with all the electrons."}, "notes": ["Sites are numbered by element in the order of the structure's list, and are given only where an element's atoms differ by 0.05 e or more.", "A Bader charge is not an oxidation state: in a salt it's usually smaller, and in an alloy it also counts how the atoms share the space.", "Our own script averages the atoms' charges, and gives any maximum of the density on a bond between two like atoms of a non-metal or metalloid to those atoms.", "The values leave out spin–orbit coupling.", "The remaining notes are on the crystal's structure and ground state.", "Without spin–orbit coupling, a narrow gap in r²SCAN+rVV10 of a compound of Sb, Te, Hg or Tl can be too wide as well as too narrow."], "structure": {"cell": {"a": 6.9, "b": 7.087, "c": 7.002, "alpha": 91.07, "beta": 103.59, "gamma": 118.9}, "sites": [["Re", "2i", 0.0131, 0.1985, 0.0042], ["Re", "2i", 0.4236, 0.1762, 0.0113], ["Te", "2i", 0.2287, 0.8487, 0.7274], ["Te", "2i", 0.2489, 0.6305, 0.1986], ["Te", "2i", 0.2848, 0.4001, 0.7699], ["S", "2i", 0.222, 0.0976, 0.2536]], "relaxed_in": "r²SCAN+rVV10", "starting_structure": "a calculated one from the Open Quantum Materials Database"}, "values": {"mean_charges_e": {"Re": 0.49, "Te": -0.11, "S": -0.64}, "charges_of_unlike_sites_e": {"Re1": 0.58, "Re2": 0.4, "Te1": -0.06, "Te2": -0.21, "Te3": -0.07}, "mean_basin_volumes_Å3": {"Re": 15.7, "Te": 30.0, "S": 22.5}}, "ground_state": {"method": "r²SCAN+rVV10", "program": "our DFT code", "energy_above_hull_meV_per_atom": 38, "magnetic_order": "none"}, "run_times": {"this_property": ["Our DFT code, r²SCAN+rVV10 single point with Bader charges (12 atoms, 168 k-points): 27 s on 16 vCPUs (Intel Xeon)."]}}